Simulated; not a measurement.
{"formula": "Hf2CoRu5B2", "space_group": "P4/mbm", "property": "orbital make-up of the electronic states", "method": {"name": "r²SCAN, with Löwdin's projections of the states", "program": "our DFT code", "known_error": "In our tests on 61 crystals, our DFT code and VASP agreed within 0.05 eV on a centre and 1 point on a share nine times in ten, but another choice of orbitals often changes a share by 10 to 60% of itself, and typically moves a centre by 0.1 eV, or by 0.3 for an early metal's d and 0.7 for a metal's p."}, "notes": ["Our DFT code projects the states on free atoms' orbitals, made orthogonal by Löwdin's method, and our own script averages over energy, so counts and shares are approximate.", "A shell's centre is the mean energy of the middle 80% of its filled states, over all its element's atoms, and its marks are the means around their 10% and 90% points. Its count includes its share of the bonds, so a formally empty shell has one too.", "Energies are from the Fermi level, and states are counted down to −12 eV, or −17 for Hf 5d and B 2p. A shell may have gaps between its marks, so its centre is a mean and needn't be a level. Weight in a distant band can pull a mark far out, and the centre too.", "Densities of states are of both spins, and are converged to about 5%, except beside narrow peaks and in dips. Those at the Fermi level are averaged over about 0.1 eV, so beside a steep edge they take in its tail.", "The rest of the states lies in shells that aren't named, such as most elements' outer s, or in no orbital, as between the atoms. Most metals' empty p shells aren't projected on, so their neighbours' counts and shares take in part of that weight.", "These states are calculated without spin–orbit coupling, which would split Hf 5d.", "The remaining notes are on the crystal's structure and ground state.", "r²SCAN can give a metal moments that are too large, or that the real one lacks, and can choose the wrong order."], "values": {"filled_shells": {"Hf 5d": {"electrons_per_atom": 2.8, "centre_eV": -2.93, "lower_mark_eV": -5.9, "upper_mark_eV": -0.8}, "Co 3d": {"electrons_per_atom": 7.4, "centre_eV": -3.45, "lower_mark_eV": -5.1, "upper_mark_eV": -1.4}, "Ru 4d": {"electrons_per_atom": 7.3, "centre_eV": -2.78, "lower_mark_eV": -5.4, "upper_mark_eV": -0.7}, "B 2p": {"electrons_per_atom": 2.5, "centre_eV": -4.22, "lower_mark_eV": -6.2, "upper_mark_eV": -1.4}}, "states_at_the_fermi_level_per_eV_per_atom": 0.4, "mean_states_per_eV_per_atom_in_ranges_from_the_fermi_level": {"−1.5 to 0 eV": 0.85, "−0.3 to 0 eV": 0.56, "0 to 0.3 eV": 0.38, "0 to 1.5 eV": 0.54}, "shares_at_the_fermi_level_percent": {"Ru 4d": 66, "Hf 5d": 11, "Co 3d": 9, "B 2p": 4, "the rest": 10}, "states_at_the_fermi_level_per_eV_per_atom_of_its_element": {"Hf 5d": 0.21, "Co 3d": 0.38, "Ru 4d": 0.53, "B 2p": 0.075}}, "structure": {"cell": {"a": 9.243, "c": 3.051}, "sites": [["Hf", "4g", 0.1756, 0.6756, 0], ["Co", "2a", 0, 0, 0], ["Ru", "2c", 0, 0.5, 0.5], ["Ru", "8j", 0.0713, 0.2133, 0.5], ["B", "4g", 0.3753, 0.8753, 0]], "relaxed_in": "r²SCAN", "starting_structure": "a calculated one from the Alexandria database"}, "ground_state": {"method": "r²SCAN", "program": "our DFT code", "energy_above_hull_meV_per_atom": 0, "magnetic_order": "ferromagnetic"}, "notes_on_the_results": {"notes": ["Within 1.5 eV of the Fermi level the density of states, per eV and atom and averaged over about 0.1 eV, is highest (1.12) at −1.45 eV. Within 1.5 eV of the Fermi level it is lowest (0.31) at the upper end of that range."]}, "run_times": {"this_property": ["Our DFT code, r²SCAN single point with density of states (20 atoms, 192 k-points, 1,029-point k-mesh for the density of states, spin-polarised): 67 s on 16 vCPUs (AMD EPYC)."]}}